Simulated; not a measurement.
{"formula": "La5Ru2Au", "space_group": "I4/mcm", "property": "orbital make-up of the electronic states", "method": {"name": "r²SCAN, with Löwdin's projections of the states", "program": "our DFT code", "known_error": "In our tests on 61 crystals, our DFT code and VASP agreed within 0.05 eV on a centre and 1 point on a share nine times in ten, but another choice of orbitals often changes a share by 10 to 60% of itself, and typically moves a centre by 0.1 eV, or by 0.3 for an early metal's d and 0.7 for a metal's p."}, "notes": ["Our DFT code projects the states on free atoms' orbitals, made orthogonal by Löwdin's method, and our own script averages over energy, so counts and shares are approximate.", "A shell's centre is the mean energy of the middle 80% of its filled states, over all its element's atoms, and its marks are the means around their 10% and 90% points. Its count includes its share of the bonds, so a formally empty shell has one too.", "Energies are from the Fermi level, and states are counted down to −12 eV, or −17 for La 5d. A shell may have gaps between its marks, so its centre is a mean and needn't be a level. Weight in a distant band can pull a mark far out, and the centre too.", "Densities of states are of both spins, and are converged to about 5%, except beside narrow peaks and in dips. Those at the Fermi level are averaged over about 0.1 eV, so beside a steep edge they take in its tail.", "The rest of the states lies in shells that aren't named, such as most elements' outer s, or in no orbital, as between the atoms. Most metals' empty p shells aren't projected on, so their neighbours' counts and shares take in part of that weight.", "The d shell of La is wide enough to take in part of the neighbours' states, so its weight in the filled states and at the Fermi level can be too high.", "The f shell of La is empty in the free atom, so its count is mixed in from other states, and its weight in the filled states and at the Fermi level depends much on the projection.", "These states are calculated without spin–orbit coupling, which would split Au 5d."], "values": {"filled_shells": {"La 5d": {"electrons_per_atom": 2.2, "centre_eV": -1.85, "lower_mark_eV": -3.8, "upper_mark_eV": -0.3}, "La 4f": {"electrons_per_atom": 0.2, "centre_eV": -1.6, "lower_mark_eV": -3.1, "upper_mark_eV": -0.3}, "Ru 4d": {"electrons_per_atom": 7.4, "centre_eV": -2.05, "lower_mark_eV": -2.8, "upper_mark_eV": -1.2}, "Au 5d": {"electrons_per_atom": 9.6, "centre_eV": -4.72, "lower_mark_eV": -4.8, "upper_mark_eV": -4.6}}, "states_at_the_fermi_level_per_eV_per_atom": 0.7, "mean_states_per_eV_per_atom_in_ranges_from_the_fermi_level": {"−1.5 to 0 eV": 0.77, "−0.3 to 0 eV": 0.67, "0 to 0.3 eV": 1.13, "0 to 1.5 eV": 1.23}, "shares_at_the_fermi_level_percent": {"La 5d": 68, "Ru 4d": 7, "La 4f": 7, "Au 5d": 1, "the rest": 17}, "states_at_the_fermi_level_per_eV_per_atom_of_its_element": {"La 5d": 0.76, "La 4f": 0.08, "Ru 4d": 0.21, "Au 5d": 0.04}}, "structure": {"cell": {"a": 7.893, "c": 14.145}, "sites": [["La", "4c", 0, 0, 0], ["La", "16l", 0.1659, 0.6659, 0.1324], ["Ru", "8h", 0.3582, 0.8582, 0], ["Au", "4a", 0, 0, 0.25]], "relaxed_in": "r²SCAN", "starting_structure": "a calculated one from the Alexandria database"}, "ground_state": {"method": "r²SCAN", "program": "our DFT code", "energy_above_hull_meV_per_atom": 20, "magnetic_order": "none"}, "notes_on_the_results": {"notes": ["Within 1.5 eV of the Fermi level the density of states, per eV and atom and averaged over about 0.1 eV, is highest (1.81) at the upper end of that range. Within 1.5 eV of the Fermi level it is lowest (0.59) at −0.80 eV."]}, "run_times": {"this_property": ["Our DFT code, r²SCAN single point with density of states (16 atoms, 5×5×5 k-mesh, 10×10×10 k-mesh for the density of states): 46 s on 16 vCPUs (AMD EPYC)."]}}